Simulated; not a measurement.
{"film": "amorphous HfAl₂O₅", "guest": "Au", "charge": "+1", "method": "Plane-wave PAW DFT in our DFT code, at Γ, in fixed periodic cells with one added atom of the guest. Many starts were proposed by a learned potential, and r²SCAN found every structure here, with a cutoff of 330 eV, coarse grids and a held total spin. Energies are single points at those structures, with a free spin and the program's search for lower electronic states, in r²SCAN, r²SCAN+rVV10 and PBEsol at 570 eV, and in HSE06 and DD-PBE0 at 510 eV. (The cutoffs are smooth, and the program's warnings quote their upper ends, 10% higher.) Another method may prefer another site, spin or path than r²SCAN's. DD-PBE0 is PBE0 with 1/ε∞ of exact exchange, here 0.3. A full shell with a wide gap was tested for a magnetic state only in r²SCAN. There is no spin–orbit coupling, and no thermal or zero-point term. A cell's highest filled and lowest empty Kohn–Sham levels are given where they lie at the guest, shifted for its images, which can put them outside the gap.", "cells": "The film is modelled by 6 periodic cells, with no surface, which were chosen from 8 for a low energy and a wide gap. First the learned potential PET-MAD-S 1.6 quenched them from the melt at a median rate of about 70 K/ps, with springs to keep hot anions from pairing. r²SCAN, in an earlier build of our DFT code, then aged each by keeping whichever of over 100 local disturbances lowered it, and r²SCAN+rVV10 relaxed it to zero stress. This record uses 2 of them.", "check_against_measurements": "This film and charge haven't been checked. In the method's main check, which it missed, singly charged ions' barriers in SiO₂ and As₂Se₃ were about a quarter too low. Six looser comparisons were from 56% too low to 31% too high, and four disputed or doubtful measurements were missed by factors of 2 to 9.", "known_errors": "Cells' barriers scatter by a median 21% of their mean. A missed chain leaves a barrier too high, and a missed site too low. Searched twice as hard from another seed, 11 barriers under 2.8 eV moved by a mean of 7% (37% at worst). Higher ones are usually too high: 11 moved by a mean of 12% (39% at worst), mostly downwards. The RPA, at r²SCAN's structures, differed from 113 full shells' barriers by a mean of 4%, and VASP's r²SCAN from 14 barriers by 1%. In cells four times as large, 9 barriers at charge +1 moved by a mean of 1.4%, and 3 other saddles weren't found again. Real films have rarer and deeper traps, and other defects, than a few small cells do.", "film_alone": {"atoms_in_a_cell": {"Al": 28, "Hf": 14, "O": 70}, "density_g_per_cm3": 5.83, "r²SCAN_permittivity_at_Γ_as_a_median_of_three_cells": {"static": 13.56, "optical": 3.38}, "gap_at_Γ_eV": {"r²SCAN": 4.77, "r²SCAN+rVV10": 4.72, "PBEsol": 4.12, "HSE06": 5.89, "DD-PBE0": 7.15}}, "definitions": "A cell's barrier is the highest top on the lowest chain of hops found that takes the guest from its lowest site to a site at least 10 Å away, and counts from the lowest site. The search, in r²SCAN, pulled the guest from the low sites in many directions, ran elastic bands between some of them, converged the saddles that mattered, and relaxed to both sides of each. The other methods were run only at the first site and r²SCAN's one or two highest tops, so they can miss their own highest. It's that atom's own barrier, with no field and no other defect. The charge is the whole cell's, and the barrier has no correction for its images. The film's strain energy is that of its atoms as they stand, with the guest taken away, over the untouched film. Its lasting change compares the last site with the first, each emptied and relaxed. Two of the film's atoms count as bonded up to 0.33 Å over their covalent radii's sum, unless both are Si, Ge, B or P and they share two or more N, O or C neighbours. A bond is listed as broken or made only if their distance also changes by over 0.5 Å, and a metal's contacts with metals, Si or Ge aren't listed.", "this_charge's_mean_energy_over_the_stablest_at_mid-gap_eV": {"r²SCAN": 0.0, "HSE06": 0.0}, "methods_spread_percent_of_r²SCAN's": 11, "methods_agree_on_the_cells'_order": true, "rates": {"about": "log₁₀ of the rate a second of such a move, from each method's mean barrier, with an assumed prefactor of 10¹³ a second, no field, and the film and the charge unchanged. An error of 0.2 eV is 1.5 powers of ten at 400 °C.", "100 °C": {"r²SCAN": -34.3, "r²SCAN+rVV10": -34.3, "PBEsol": -29.8, "HSE06": -34.3, "DD-PBE0": -34.9, "r²SCAN's_slowest_and_fastest_cells": [-38.7, -29.9]}, "400 °C": {"r²SCAN": -13.2, "r²SCAN+rVV10": -13.2, "PBEsol": -10.7, "HSE06": -13.2, "DD-PBE0": -13.6, "r²SCAN's_slowest_and_fastest_cells": [-15.7, -10.8]}}, "by_cell": {"cell 1": {"search": "5 paths that a learned potential proposed, 181 pulls and 3 bands met 121 sites and 38 converged saddles, in 8,615 force calls, of which the last 4,718 gained little or nothing.", "r²SCAN": {"lowest_site": {"film's_bonds_changed": {"broken": {"Al–O": 11, "Hf–O": 6}, "made": {"Al–O": 3, "Hf–O": 7}}, "neighbours_Å": "O 2.06, O 2.13, O 2.47, O 2.54", "guest's_Bader_charge_e": 0.34, "cell's_moment_μB": 0, "highest_filled_level": {"over_the_film's_valence_edge_eV": 0.32, "share_on_the_guest": 0.37}, "lowest_empty_level": {"over_the_film's_valence_edge_eV": 4.26, "share_on_the_guest": 0.26}, "film's_strain_energy_eV": -0.1, "atoms_within_3.6_Å_of_the_guest_xyz": "O 0.00 1.24 1.64; O -0.31 -1.53 -1.44; O 2.17 -0.96 -0.71; O -0.27 0.89 -2.36; Al 0.21 -0.33 2.66; Hf -2.15 1.20 1.36; Al 1.27 -2.43 -1.18; O -1.75 -0.57 2.40; Al -2.06 -1.84 -1.23; O 0.30 -2.10 2.23; Al 0.53 2.51 -1.77; O 0.11 3.17 -0.13; O 2.19 1.86 -1.40; Al -1.99 1.34 -2.12; O 2.06 -0.49 2.42; O -2.46 1.99 -0.55; O -2.09 -2.45 0.38; Al 0.18 -0.75 -3.25; O -2.78 -0.35 -1.93; Al -1.40 -2.45 2.04; Hf 3.44 0.38 -0.85; Al 0.95 3.15 1.42"}, "highest_top": {"distance_from_the_lowest_site_Å": 4.7, "film's_bonds_changed_since_then": {"broken": {"Al–O": 1, "Hf–O": 5}, "made": {"Al–O": 4, "Hf–O": 4}}, "neighbours_Å": "O 2.19, O 2.31, O 2.38, O 2.41, Al 2.48, Hf 2.58, Al 2.63", "guest's_Bader_charge_e": 0.3, "cell's_moment_μB": 0, "highest_filled_level": {"over_the_film's_valence_edge_eV": 0.44, "share_on_the_guest": 0.34}, "lowest_empty_level": {"over_the_film's_valence_edge_eV": 3.45, "share_on_the_guest": 0.33}, "film's_strain_energy_eV": 1.1, "atoms_within_3.6_Å_of_the_guest_xyz": "O -1.44 1.64 -0.08; O 1.64 1.27 1.03; O -0.59 -2.28 -0.32; O 0.97 -0.30 -2.19; Al 0.06 2.31 0.88; Hf -0.83 -1.10 -2.18; Al 0.89 -2.36 0.73; O -0.42 1.20 2.39; O 0.94 -1.40 2.20; Al -2.86 0.55 -0.17; O 2.27 -1.86 -0.25; Al 1.18 0.41 2.68; O -2.72 -0.31 1.37; O -2.86 -0.75 -1.46; O 0.76 3.27 -0.52; Al -2.15 0.91 2.55; Hf 2.87 -0.73 -1.97"}, "hops": [{"top_eV": 2.44, "neighbours_at_the_top_Å": "O 1.99, O 2.28, O 2.48, O 2.58, Al 2.59, Hf 2.85", "next_site_eV": 2.28, "neighbours_there_Å": "O 1.94, O 2.10, O 2.49, Al 2.52, Hf 3.04", "guest_moves_Å": 1.6, "film's_largest_move_Å": 1.7, "lesser_sites_passed": 1}, {"top_eV": 3.03, "neighbours_at_the_top_Å": "O 2.06, O 2.36, Al 2.38, O 2.40, O 2.44, O 2.48, Al 2.75", "next_site_eV": 0.09, "neighbours_there_Å": "O 2.03, O 2.05, Al 3.05", "guest_moves_Å": 3.2, "film's_largest_move_Å": 0.7}, {"top_eV": 0.27, "neighbours_at_the_top_Å": "O 2.03, O 2.05, Al 3.04", "next_site_eV": 0.05, "neighbours_there_Å": "O 2.02, O 2.05, Al 3.03", "guest_moves_Å": 0.1, "film's_largest_move_Å": 1.0, "lesser_sites_passed": 1}, {"top_eV": 3.18, "neighbours_at_the_top_Å": "O 2.19, O 2.31, O 2.38, O 2.41, Al 2.48, Hf 2.58, Al 2.63", "next_site_eV": 0.92, "neighbours_there_Å": "O 1.99, O 2.11, O 2.58", "guest_moves_Å": 6.4, "film's_largest_move_Å": 0.6, "lesser_sites_passed": 1}, {"top_eV": 1.66, "neighbours_at_the_top_Å": "O 2.03, O 2.26, O 2.60", "next_site_eV": 0.8, "neighbours_there_Å": "O 1.97, O 2.00, Al 2.65", "guest_moves_Å": 2.9, "film's_largest_move_Å": 1.7, "lesser_sites_passed": 2}, {"top_eV": 1.7, "neighbours_at_the_top_Å": "O 2.01, O 2.25, O 2.44, Al 3.16", "next_site_eV": 1.53, "neighbours_there_Å": "O 1.96, O 2.05", "guest_moves_Å": 1.4, "film's_largest_move_Å": 0.5}], "film's_bonds_changed_at_the_end": {"broken": {"Al–O": 4, "Hf–O": 3}, "made": {"Al–O": 5, "Hf–O": 5}}, "lasting_change_in_the_film_eV": -0.26}}, "cell 2": {"search": "8 paths that a learned potential proposed, 1037 pulls and 29 bands met 295 sites and 61 converged saddles, in 31,410 force calls, of which the last 5,022 gained little or nothing. It had gone on from a lower site that was found after it first ended.", "r²SCAN": {"lowest_site": {"film's_bonds_changed": {"broken": {"Al–O": 10, "Hf–O": 8}, "made": {"Al–O": 12, "Hf–O": 6}}, "neighbours_Å": "O 2.01, O 2.02, Al 2.64, Al 3.00", "guest's_Bader_charge_e": 0.3, "cell's_moment_μB": 0, "film's_strain_energy_eV": 0.83, "atoms_within_3.6_Å_of_the_guest_xyz": "O 0.01 -1.66 1.15; O -0.17 1.55 -1.29; Al 1.96 -0.62 -1.65; Al -1.36 2.37 -0.31; O 0.55 -1.67 -2.15; Al -1.30 -1.88 -1.94; O -2.73 1.29 -0.05; O -0.41 0.19 3.03; Al -1.32 -1.32 2.44; O -0.83 2.74 1.34; Al -0.37 0.88 -3.02; O 2.87 0.82 -1.15; O 2.78 -1.59 -0.30; O -1.68 -0.28 -2.73; O -2.84 -0.53 1.93; O -2.96 -1.68 -0.82; Al -0.98 1.82 2.84; Al -0.79 -3.40 0.69; Hf 2.00 -2.31 1.85; O 1.41 0.72 -3.19"}, "highest_top": {"distance_from_the_lowest_site_Å": 8.9, "film's_bonds_changed_since_then": {"broken": {"Al–O": 5}, "made": {"Al–O": 6}}, "neighbours_Å": "O 1.96, O 2.39, Al 2.39, O 2.43, O 2.51, Hf 2.80", "guest's_Bader_charge_e": 0.15, "cell's_moment_μB": 0, "highest_filled_level": {"over_the_film's_valence_edge_eV": 0.05, "share_on_the_guest": 0.31}, "lowest_empty_level": {"over_the_film's_valence_edge_eV": 3.42, "share_on_the_guest": 0.3}, "film's_strain_energy_eV": 2.54, "atoms_within_3.6_Å_of_the_guest_xyz": "O -1.21 1.37 -0.70; O 1.48 -1.87 -0.14; Al 2.39 0.00 -0.08; O 1.71 0.10 1.73; O -0.84 -1.46 1.86; Al -2.38 -0.07 -0.81; O 1.98 -0.17 -1.85; Hf -0.62 -2.72 0.25; O -1.47 1.45 2.11; O 2.32 1.85 0.08; Al -1.25 2.63 0.66; Hf 0.02 0.21 2.99; Al 1.35 -1.83 -2.15; O -2.45 -1.91 -0.68; O -0.21 -2.70 -1.82; O -3.41 0.38 0.46"}, "hops": [{"top_eV": 1.11, "neighbours_at_the_top_Å": "O 2.35, O 2.56", "next_site_eV": 0.47, "neighbours_there_Å": "O 2.05, O 2.14, Hf 2.90", "guest_moves_Å": 2.6, "film's_largest_move_Å": 1.0, "lesser_sites_passed": 1}, {"top_eV": 1.02, "neighbours_at_the_top_Å": "O 2.15, O 2.54, O 2.58", "next_site_eV": 0.58, "neighbours_there_Å": "O 2.04, O 2.04, Al 2.66", "guest_moves_Å": 1.5, "film's_largest_move_Å": 1.6}, {"top_eV": 1.1, "neighbours_at_the_top_Å": "O 2.01, O 2.32, O 2.44", "next_site_eV": 0.24, "neighbours_there_Å": "O 1.99, O 2.04, O 2.58, Hf 2.85", "guest_moves_Å": 2.3, "film's_largest_move_Å": 0.7, "lesser_sites_passed": 3}, {"top_eV": 3.47, "neighbours_at_the_top_Å": "O 2.00, O 2.23, O 2.40, O 2.51, Al 2.58, Hf 2.71", "next_site_eV": 2.74, "neighbours_there_Å": "O 1.99, O 2.01, Al 2.45, O 2.54, O 2.57, Al 2.73", "guest_moves_Å": 5.1, "film's_largest_move_Å": 2.3, "lesser_sites_passed": 5}, {"neighbours_at_the_top_Å": "O 1.96, O 2.39, Al 2.39, O 2.43, O 2.51, Hf 2.80", "next_site_eV": 1.2, "neighbours_there_Å": "O 2.01, O 2.04", "guest_moves_Å": 3.2, "film's_largest_move_Å": 0.9, "lesser_sites_passed": 2}, {"top_eV": 2.07, "neighbours_at_the_top_Å": "O 2.02, O 2.04, O 2.61", "next_site_eV": 1.93, "neighbours_there_Å": "O 2.02, O 2.09, O 2.50, O 2.58", "guest_moves_Å": 0.7, "film's_largest_move_Å": 0.9, "lesser_sites_passed": 1}], "film's_bonds_changed_at_the_end": {"broken": {"Al–O": 4, "Hf–O": 1}, "made": {"Al–O": 5}}, "lasting_change_in_the_film_eV": 0.9}}}, "doubts": ["Some of these results are doubtful; see the notes after them."], "notes_on_the_results": {"doubts": ["In cell 2 the guest leaves the film damaged, so a lower way probably exists, which may be a collective one."]}, "run_times": ["further relaxations at one charge, in r²SCAN at the searches' cutoff, in our DFT code, 2 runs (113 atoms): 70 to 71 s each on one H100.", "a stretch of the search for hops, in r²SCAN at the searches' cutoff, in our DFT code, 8 runs (113 atoms): 346 to 1,087 s each on one H100.", "searches for saddles and their ends with a learned potential, and not DFT, 6 runs (113 atoms): 235 to 582 s each on one shared H100.", "saddles from proposed paths, in r²SCAN at the searches' cutoff, in our DFT code, 3 runs (113 atoms): 48 to 95 s each on one H100.", "relaxations of the film with the guest taken out, in r²SCAN at the searches' cutoff, in our DFT code, 4 runs (112 atoms): 104 to 555 s each on 4 vCPUs (AMD EPYC 9755).", "single points in r²SCAN, with the search for lower states, in our DFT code, 10 runs (112 to 113 atoms): 64 to 528 s each on 8 vCPUs (AMD EPYC 9755).", "single points in r²SCAN, then r²SCAN+rVV10, then PBEsol, with the search for lower states, in our DFT code, 5 runs (113 atoms): 142 to 177 s each on 8 vCPUs (AMD EPYC 9755).", "single points in HSE06, then DD-PBE0, with the search for lower states, in our DFT code, 3 runs (113 atoms): 20 to 23 s each on one H100.", "single points in HSE06, then DD-PBE0, with the search for lower states, in our DFT code, 2 runs (113 atoms): 335 to 373 s each on 16 vCPUs (Intel Xeon 6975P-C).", "bands that could complete a lower chain, in r²SCAN at the searches' cutoff, in our DFT code, 3 runs (113 atoms): 32 to 47 s each on one H100."]}